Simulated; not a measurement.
{"formula": "BaTi8O16", "space_group": "P-1", "property": "band gap", "method": {"name": "HSE06, without phonons or spin–orbit coupling", "program": "dft", "known_error": "In our tests on seven magnetic oxides of Ti or V, HSE06's gap was 0.9 to 2.2 eV wider than the measured one."}, "notes": ["HSE06 can hold up moments and open a false gap in a compound that is really a metal, as many with one d electron or a mixed valence are.", "The remaining notes are on the crystal's structure and ground state.", "r²SCAN+U can choose the wrong magnetic order, or give one to a crystal that really has none.", "A U can give moments to a compound with one d electron that really has none, as it does the metal SrVO₃, and VO₂, whose ions really pair."], "values": {"band_gap_eV": 1.25, "gap_type": null, "least_direct_gap_eV": null, "sizes_of_the_largest_moments_within_atomic_spheres_μB": {"Ti": 0.59}}, "structure": {"cell": {"a": 5.961, "b": 7.241, "c": 7.427, "alpha": 89.74, "beta": 78.45, "gamma": 78.26}, "sites": [["Ba", "1a", 0, 0, 0], ["Ti", "2i", 0.0716, 0.5082, 0.1797], ["Ti", "2i", 0.17, 0.808, 0.5109], ["Ti", "2i", 0.3415, 0.1812, 0.4618], ["Ti", "2i", 0.4178, 0.4886, 0.8203], ["O", "2i", 0.0258, 0.2996, 0.6168], ["O", "2i", 0.1482, 0.0382, 0.3587], ["O", "2i", 0.1517, 0.6478, 0.7161], ["O", "2i", 0.1612, 0.3508, 0.9505], ["O", "2i", 0.3135, 0.6408, 0.0531], ["O", "2i", 0.3288, 0.3662, 0.2882], ["O", "2i", 0.3478, 0.9585, 0.6391], ["O", "2i", 0.4812, 0.6964, 0.3904]], "relaxed_in": "r²SCAN+U (U = 1.4 eV on Ti)", "starting_structure": "a calculated one from the Alexandria database"}, "ground_state": {"method": "r²SCAN+U", "program": "dft", "energy_above_hull_meV_per_atom": 3, "band_gap_eV": 0.61, "magnetic_order": "antiferromagnetic"}, "notes_on_the_results": {"notes": ["Whether the gap is direct is left open, since the calculated cell, of 50 atoms, is nearly 4 copies of a smaller one, whose bands it folds together."]}, "run_times": {"this_property": ["HSE06 single point with band energies (50 atoms, 18 k-points, bands at 3 k-points, spin-polarised): 2.4 min on 32 vCPUs (AMD EPYC)."]}}